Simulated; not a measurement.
{"material": "amorphous Ga₀.₇La₀.₃O₁.₅ on GaN", "family": "amorphous insulators on GaN and silicon carbide", "design": {"channel": "GaN", "host": "Ga", "guest": "La", "share": 0.3, "nitrogen": 0}, "what": "one periodic stack of amorphous Ga₀.₇La₀.₃O₁.₅ and GaN(0001), with two interfaces", "formula": "Ga152La14H18N120O78", "method": "Quenched from the melt with the learned potential PET-MAD, and partly relaxed in r²SCAN with the channel's inner planes held. The barriers use this stack's line-up, HSE06 edges for the channel, and dielectric-dependent PBE0 edges for the vibrating glass. The channel is two mirrored halves, whose backs are capped with hydrogen and face each other across a gap.", "check_against_measurements": {"summary": "Barriers for holes were compared with 18 photoemission values from three groups, mostly of simple oxides on GaN. A change of insulator within one group's values was 0.63 eV off, against 1.03 eV for predicting no change, but among the metal oxides alone it was hardly better than predicting no change. Barriers for electrons failed the same check (1.6 eV off, no better than no change), and oxynitrides, the interface's own dipole and the other properties are unchecked.", "properties": {"barrier for holes": {"bar": "missed, with an error in a change of 0.63 eV, where 0.5 was allowed and predicting no change gives 1.03", "least_change_taken_as_resolved": "0.65 eV"}}, "failed": {"barrier for electrons": "an error in a change of 1.63 eV, against a bar of 0.50 and 1.60 for predicting no change"}}, "known_limit": "Against 12 measured cases on GaN and SiC, ten of this method's conduction edges were within about 0.8 eV, as often high as low. MgO's was about 3 eV too low, and that of an oxide of Al and Ti 1.5 eV too high. So a change in the barrier for electrons between insulators was no better than predicting none.", "caveats": ["By our own rule, a cell is partly crystallised if its cations' strongest Bragg peak is over half a perfect crystal's. Glassy ones have 0.15 to 0.4 of it, and some lie between.", "The hybrid's gaps of these glasses can miss those of real films by about 2 eV either way. Silica's is 9.9 eV against a measured 8.9 (Afanas'ev and Stesmans, 2000), and MgO's barriers on GaN are 2.3 eV for holes and 0.1 for electrons, against a measured 1.2 and 2.8 (Supardan and colleagues, 2019)."], "against_photoemission": "This very pair wasn't compared. In the check's Ga₂O₃ on GaN, the insulator's conduction edge over the channel's valence edge is 0.38 eV below one group's measured value, and the barrier for holes is within 0.1 eV of one group's measured value. This design may miss by another amount.", "quench_ps": 14.1, "partly_crystallised": false, "strongest_bragg_peak_of_the_cations": 0.205, "barriers_ev": {"electrons": 0.978, "holes": 0.933}, "r2scan_gap_at_one_k_point_ev": 2.418, "largest_force_left_ev_angstrom": 0.112, "structure_from_learned_potential": {"lattice_angstrom": [[9.567, 5.524, 0.0], [-9.567, 5.524, 0.0], [0.0, 0.0, 46.85]], "sites_fractional": [["Ga", 0.0015, 0.5005, 0.5996], ["Ga", 0.1666, 0.834, 0.5987], ["Ga", 0.9987, 0.9943, 0.5983], ["Ga", 0.1689, 0.3366, 0.5971], ["Ga", 0.3381, 0.6694, 0.5991], ["Ga", 0.3438, 0.1765, 0.5987], ["Ga", 0.5039, 0.5019, 0.5992], ["Ga", 0.6687, 0.8357, 0.5979], ["Ga", 0.5013, 0.9999, 0.5973], ["Ga", 0.6745, 0.3389, 0.5965], ["Ga", 0.8346, 0.6664, 0.5976], ["Ga", 0.8349, 0.1684, 0.5985], ["N", 0.1707, 0.6682, 0.586], ["N", 0.3341, 0.0032, 0.5856], ["N", 0.1688, 0.1661, 0.5864], ["N", 0.3388, 0.5034, 0.5853], ["N", 0.5018, 0.833, 0.5844], ["N", 0.5075, 0.3403, 0.584], ["N", 0.6684, 0.6687, 0.5851], ["N", 0.8349, 0.0012, 0.5852], ["N", 0.6675, 0.1676, 0.5848], ["N", 0.8409, 0.5052, 0.584], ["N", 0.0008, 0.8318, 0.5842], ["N", 0.001, 0.3345, 0.5843], ["Ga", 0.167, 0.6666, 0.5439], ["Ga", 0.3331, 0.0004, 0.5436], ["Ga", 0.167, 0.1663, 0.5438], ["Ga", 0.3346, 0.5009, 0.5434], ["Ga", 0.4999, 0.8327, 0.543], ["Ga", 0.5008, 0.3345, 0.5429], ["Ga", 0.6667, 0.6666, 0.5434], ["Ga", 0.8335, 0.0003, 0.5434], ["Ga", 0.667, 0.1667, 0.5431], ["Ga", 0.8351, 0.5012, 0.5429], ["Ga", 0.0002, 0.8331, 0.543], ["Ga", 0.9998, 0.3337, 0.5432], ["N", 0.0, 0.5, 0.5298], ["N", 0.1667, 0.8333, 0.5298], ["N", 0.0, 0.0, 0.5298], ["N", 0.1667, 0.3333, 0.5298], ["N", 0.3333, 0.6667, 0.5298], ["N", 0.3333, 0.1667, 0.5298], ["N", 0.5, 0.5, 0.5298], ["N", 0.6667, 0.8333, 0.5298], ["N", 0.5, 0.0, 0.5298], ["N", 0.6667, 0.3333, 0.5298], ["N", 0.8333, 0.6667, 0.5298], ["N", 0.8333, 0.1667, 0.5298], ["Ga", 0.0, 0.5, 0.488], ["Ga", 0.1667, 0.8333, 0.488], ["Ga", 0.0, 0.0, 0.488], ["Ga", 0.1667, 0.3333, 0.488], ["Ga", 0.3333, 0.6667, 0.488], ["Ga", 0.3333, 0.1667, 0.488], ["Ga", 0.5, 0.5, 0.488], ["Ga", 0.6667, 0.8333, 0.488], ["Ga", 0.5, 0.0, 0.488], ["Ga", 0.6667, 0.3333, 0.488], ["Ga", 0.8333, 0.6667, 0.488], ["Ga", 0.8333, 0.1667, 0.488], ["N", 0.1667, 0.6667, 0.4743], ["N", 0.3333, 1.0, 0.4743], ["N", 0.1667, 0.1667, 0.4743], ["N", 0.3333, 0.5, 0.4743], ["N", 0.5, 0.8333, 0.4743], ["N", 0.5, 0.3333, 0.4743], ["N", 0.6667, 0.6667, 0.4743], ["N", 0.8333, 1.0, 0.4743], ["N", 0.6667, 0.1667, 0.4743], ["N", 0.8333, 0.5, 0.4743], ["N", 0.0, 0.8333, 0.4743], ["N", 1.0, 0.3333, 0.4743], ["Ga", 0.1667, 0.6667, 0.4326], ["Ga", 0.3333, 1.0, 0.4326], ["Ga", 0.1667, 0.1667, 0.4326], ["Ga", 0.3333, 0.5, 0.4326], ["Ga", 0.5, 0.8333, 0.4326], ["Ga", 0.5, 0.3333, 0.4326], ["Ga", 0.6667, 0.6667, 0.4326], ["Ga", 0.8333, 1.0, 0.4326], ["Ga", 0.6667, 0.1667, 0.4326], ["Ga", 0.8333, 0.5, 0.4326], ["Ga", 0.0, 0.8333, 0.4326], ["Ga", 1.0, 0.3333, 0.4326], ["N", 0.0, 0.5, 0.4189], ["N", 0.1667, 0.8333, 0.4189], ["N", 0.0, 0.0, 0.4189], ["N", 0.1667, 0.3333, 0.4189], ["N", 0.3333, 0.6667, 0.4189], ["N", 0.3333, 0.1667, 0.4189], ["N", 0.5, 0.5, 0.4189], ["N", 0.6667, 0.8333, 0.4189], ["N", 0.5, 0.0, 0.4189], ["N", 0.6667, 0.3333, 0.4189], ["N", 0.8333, 0.6667, 0.4189], ["N", 0.8333, 0.1667, 0.4189], ["Ga", 0.0, 0.5, 0.3771], ["Ga", 0.1667, 0.8333, 0.3771], ["Ga", 0.0, 0.0, 0.3771], ["Ga", 0.1667, 0.3333, 0.3771], ["Ga", 0.3333, 0.6667, 0.3771], ["Ga", 0.3333, 0.1667, 0.3771], ["Ga", 0.5, 0.5, 0.3771], ["Ga", 0.6667, 0.8333, 0.3771], ["Ga", 0.5, 0.0, 0.3771], ["Ga", 0.6667, 0.3333, 0.3771], ["Ga", 0.8333, 0.6667, 0.3771], ["Ga", 0.8333, 0.1667, 0.3771], ["N", 0.1667, 0.6667, 0.3635], ["N", 0.3333, 1.0, 0.3635], ["N", 0.1667, 0.1667, 0.3635], ["N", 0.3333, 0.5, 0.3635], ["N", 0.5, 0.8333, 0.3635], ["N", 0.5, 0.3333, 0.3635], ["N", 0.6667, 0.6667, 0.3635], ["N", 0.8333, 1.0, 0.3635], ["N", 0.6667, 0.1667, 0.3635], ["N", 0.8333, 0.5, 0.3635], ["N", 0.0, 0.8333, 0.3635], ["N", 1.0, 0.3333, 0.3635], ["H", 0.3333, 1.0, 0.3417], ["H", 0.1667, 0.1667, 0.3417], ["H", 0.3333, 0.5, 0.3417], ["H", 0.5, 0.8333, 0.3417], ["H", 0.6667, 0.6667, 0.3417], ["H", 0.6667, 0.1667, 0.3417], ["H", 0.8333, 0.5, 0.3417], ["H", 0.0, 0.8333, 0.3417], ["H", 1.0, 0.3333, 0.3417], ["Ga", 0.9925, 0.4956, 0.0016], ["Ga", 0.1687, 0.835, 0.9981], ["Ga", 0.9966, 0.9941, 0.9999], ["Ga", 0.1657, 0.331, 0.9998], ["Ga", 0.3256, 0.6631, 0.0026], ["Ga", 0.3308, 0.1641, 0.0008], ["Ga", 0.5001, 0.4934, 0.9975], ["Ga", 0.6571, 0.8279, 0.9975], ["Ga", 0.5, 0.9988, 0.0034], ["Ga", 0.6659, 0.3265, 0.0023], ["Ga", 0.8307, 0.6645, 0.0018], ["Ga", 0.8379, 0.1646, 0.0013], ["N", 0.1584, 0.6658, 0.0142], ["N", 0.3316, 0.9986, 0.014], ["N", 0.1632, 0.1632, 0.0135], ["N", 0.3348, 0.4971, 0.0126], ["N", 0.4959, 0.8296, 0.0145], ["N", 0.4983, 0.329, 0.0137], ["N", 0.6615, 0.6637, 0.0125], ["N", 0.8283, 0.9904, 0.0129], ["N", 0.669, 0.1631, 0.0154], ["N", 0.8272, 0.4965, 0.0149], ["N", 0.0009, 0.8308, 0.0135], ["N", 0.0028, 0.3338, 0.0144], ["Ga", 0.1652, 0.6673, 0.0557], ["Ga", 0.3323, 0.9995, 0.0557], ["Ga", 0.166, 0.1662, 0.0553], ["Ga", 0.334, 0.499, 0.0549], ["Ga", 0.5005, 0.8328, 0.0559], ["Ga", 0.4998, 0.3334, 0.0554], ["Ga", 0.6653, 0.6664, 0.0547], ["Ga", 0.8323, 0.9979, 0.0549], ["Ga", 0.6675, 0.1666, 0.0564], ["Ga", 0.8328, 0.4998, 0.0562], ["Ga", 0.0009, 0.8334, 0.0552], ["Ga", 0.0008, 0.3335, 0.0558], ["N", 0.0, 0.5, 0.0691], ["N", 0.1667, 0.8333, 0.0691], ["N", 0.0, 0.0, 0.0691], ["N", 0.1667, 0.3333, 0.0691], ["N", 0.3333, 0.6667, 0.0691], ["N", 0.3333, 0.1667, 0.0691], ["N", 0.5, 0.5, 0.0691], ["N", 0.6667, 0.8333, 0.0691], ["N", 0.5, 0.0, 0.0691], ["N", 0.6667, 0.3333, 0.0691], ["N", 0.8333, 0.6667, 0.0691], ["N", 0.8333, 0.1667, 0.0691], ["Ga", 0.0, 0.5, 0.1109], ["Ga", 0.1667, 0.8333, 0.1109], ["Ga", 0.0, 0.0, 0.1109], ["Ga", 0.1667, 0.3333, 0.1109], ["Ga", 0.3333, 0.6667, 0.1109], ["Ga", 0.3333, 0.1667, 0.1109], ["Ga", 0.5, 0.5, 0.1109], ["Ga", 0.6667, 0.8333, 0.1109], ["Ga", 0.5, 0.0, 0.1109], ["Ga", 0.6667, 0.3333, 0.1109], ["Ga", 0.8333, 0.6667, 0.1109], ["Ga", 0.8333, 0.1667, 0.1109], ["N", 0.1667, 0.6667, 0.1245], ["N", 0.3333, 1.0, 0.1245], ["N", 0.1667, 0.1667, 0.1245], ["N", 0.3333, 0.5, 0.1245], ["N", 0.5, 0.8333, 0.1245], ["N", 0.5, 0.3333, 0.1245], ["N", 0.6667, 0.6667, 0.1245], ["N", 0.8333, 1.0, 0.1245], ["N", 0.6667, 0.1667, 0.1245], ["N", 0.8333, 0.5, 0.1245], ["N", 0.0, 0.8333, 0.1245], ["N", 1.0, 0.3333, 0.1245], ["Ga", 0.1667, 0.6667, 0.1663], ["Ga", 0.3333, 1.0, 0.1663], ["Ga", 0.1667, 0.1667, 0.1663], ["Ga", 0.3333, 0.5, 0.1663], ["Ga", 0.5, 0.8333, 0.1663], ["Ga", 0.5, 0.3333, 0.1663], ["Ga", 0.6667, 0.6667, 0.1663], ["Ga", 0.8333, 1.0, 0.1663], ["Ga", 0.6667, 0.1667, 0.1663], ["Ga", 0.8333, 0.5, 0.1663], ["Ga", 0.0, 0.8333, 0.1663], ["Ga", 1.0, 0.3333, 0.1663], ["N", 0.0, 0.5, 0.18], ["N", 0.1667, 0.8333, 0.18], ["N", 0.0, 0.0, 0.18], ["N", 0.1667, 0.3333, 0.18], ["N", 0.3333, 0.6667, 0.18], ["N", 0.3333, 0.1667, 0.18], ["N", 0.5, 0.5, 0.18], ["N", 0.6667, 0.8333, 0.18], ["N", 0.5, 0.0, 0.18], ["N", 0.6667, 0.3333, 0.18], ["N", 0.8333, 0.6667, 0.18], ["N", 0.8333, 0.1667, 0.18], ["Ga", 0.0, 0.5, 0.2217], ["Ga", 0.1667, 0.8333, 0.2217], ["Ga", 0.0, 0.0, 0.2217], ["Ga", 0.1667, 0.3333, 0.2217], ["Ga", 0.3333, 0.6667, 0.2217], ["Ga", 0.3333, 0.1667, 0.2217], ["Ga", 0.5, 0.5, 0.2217], ["Ga", 0.6667, 0.8333, 0.2217], ["Ga", 0.5, 0.0, 0.2217], ["Ga", 0.6667, 0.3333, 0.2217], ["Ga", 0.8333, 0.6667, 0.2217], ["Ga", 0.8333, 0.1667, 0.2217], ["N", 0.1667, 0.6667, 0.2354], ["N", 0.3333, 1.0, 0.2354], ["N", 0.1667, 0.1667, 0.2354], ["N", 0.3333, 0.5, 0.2354], ["N", 0.5, 0.8333, 0.2354], ["N", 0.5, 0.3333, 0.2354], ["N", 0.6667, 0.6667, 0.2354], ["N", 0.8333, 1.0, 0.2354], ["N", 0.6667, 0.1667, 0.2354], ["N", 0.8333, 0.5, 0.2354], ["N", 0.0, 0.8333, 0.2354], ["N", 1.0, 0.3333, 0.2354], ["H", 0.3333, 1.0, 0.2572], ["H", 0.1667, 0.1667, 0.2572], ["H", 0.3333, 0.5, 0.2572], ["H", 0.5, 0.8333, 0.2572], ["H", 0.6667, 0.6667, 0.2572], ["H", 0.6667, 0.1667, 0.2572], ["H", 0.8333, 0.5, 0.2572], ["H", 0.0, 0.8333, 0.2572], ["H", 1.0, 0.3333, 0.2572], ["Ga", 0.683, 0.1451, 0.9487], ["Ga", 0.2313, 0.9647, 0.7753], ["O", 0.8826, 0.2987, 0.6911], ["O", 0.1884, 0.4654, 0.6889], ["O", 0.1689, 0.398, 0.8896], ["O", 0.1851, 0.6472, 0.7896], ["O", 0.9047, 0.4249, 0.7916], ["La", 0.4282, 0.6013, 0.7053], ["O", 0.105, 0.9938, 0.7973], ["O", 0.9852, 0.625, 0.7384], ["Ga", 0.7105, 0.1981, 0.763], ["Ga", 0.424, 0.9112, 0.8335], ["O", 0.4103, 0.6444, 0.7592], ["O", 0.4706, 0.1661, 0.9171], ["O", 0.7297, 0.7842, 0.751], ["O", 0.1215, 0.4804, 0.8387], ["O", 0.4471, 0.2885, 0.8281], ["O", 0.1643, 0.3184, 0.96], ["O", 0.7108, 0.3749, 0.6352], ["Ga", 0.5615, 0.4661, 0.8512], ["O", 0.0132, 0.1699, 0.7156], ["Ga", 0.7542, 0.4369, 0.8035], ["O", 0.137, 0.1357, 0.9073], ["O", 0.3592, 0.1575, 0.7693], ["O", 0.2619, 0.8175, 0.7005], ["O", 0.8684, 0.8127, 0.9131], ["Ga", 0.0124, 0.3575, 0.8664], ["O", 0.6089, 0.1953, 0.6741], ["O", 0.1735, 0.2339, 0.845], ["La", 0.0357, 0.1636, 0.6636], ["Ga", 0.3601, 0.0051, 0.94], ["O", 0.8288, 0.6802, 0.6376], ["O", 0.0057, 0.4904, 0.6389], ["O", 0.3485, 0.9859, 0.81], ["O", 0.6092, 0.8305, 0.8842], ["O", 0.9587, 0.4715, 0.9628], ["Ga", 0.5923, 0.2548, 0.7095], ["O", 0.8505, 0.9062, 0.8223], ["O", 0.8391, 0.1623, 0.963], ["O", 0.3284, 0.8737, 0.7573], ["Ga", 0.5236, 0.3181, 0.9416], ["O", 0.1021, 0.4415, 0.7468], ["O", 0.8355, 0.1701, 0.6375], ["O", 0.1485, 0.8371, 0.6379], ["O", 0.6614, 0.6932, 0.6923], ["La", 0.8742, 0.9703, 0.8787], ["O", 0.5335, 0.507, 0.6395], ["O", 0.6029, 0.0352, 0.7396], ["Ga", 0.1003, 0.7872, 0.7176], ["O", 0.7111, 0.5531, 0.7833], ["O", 0.3411, 0.6662, 0.6407], ["O", 0.3954, 0.2138, 0.6368], ["Ga", 0.5543, 0.3552, 0.6551], ["O", 0.9175, 0.4204, 0.8885], ["O", 0.3303, 0.1695, 0.9601], ["La", 0.7597, 0.5961, 0.7296], ["O", 0.0178, 0.9903, 0.9602], ["La", 0.3763, 0.6155, 0.8667], ["Ga", 0.9919, 0.8196, 0.6552], ["Ga", 0.1268, 0.6395, 0.8269], ["O", 0.644, 0.8142, 0.6382], ["O", 0.9748, 0.9647, 0.6375], ["Ga", 0.3141, 0.3378, 0.8197], ["O", 0.1195, 0.9232, 0.7425], ["O", 0.6814, 0.6358, 0.8687], ["O", 0.3922, 0.6231, 0.9165], ["Ga", 0.7902, 0.2863, 0.6576], ["La", 0.3366, 0.0185, 0.6656], ["O", 0.5198, 0.8567, 0.6945], ["La", 0.7693, 0.9768, 0.727], ["La", 0.1357, 0.4919, 0.9323], ["O", 0.345, 0.4076, 0.7322], ["O", 0.6066, 0.7975, 0.9586], ["La", 0.6572, 0.7257, 0.7976], ["O", 0.2899, 0.6691, 0.9647], ["O", 0.696, 0.1084, 0.9109], ["Ga", 0.159, 0.1599, 0.9457], ["Ga", 0.2403, 0.2752, 0.8822], ["O", 0.4938, 0.8244, 0.809], ["Ga", 0.4573, 0.1748, 0.8013], ["Ga", 0.0347, 0.35, 0.7126], ["Ga", 0.5033, 0.8376, 0.6551], ["O", 0.396, 0.8773, 0.917], ["O", 0.455, 0.5261, 0.8271], ["Ga", 0.8516, 0.5239, 0.942], ["O", 0.1783, 0.357, 0.636], ["O", 0.8415, 0.6684, 0.9623], ["Ga", 0.4417, 0.7721, 0.9424], ["O", 0.7113, 0.3346, 0.7393], ["O", 0.5056, 0.0091, 0.9635], ["La", 0.6261, 0.6448, 0.9206], ["O", 0.959, 0.7643, 0.6925], ["O", 0.8937, 0.1796, 0.8537], ["O", 0.2099, 0.3257, 0.7887], ["O", 0.4141, 0.1008, 0.714], ["Ga", 0.0303, 0.5401, 0.766], ["O", 0.718, 0.4379, 0.8428], ["O", 0.0054, 0.6669, 0.9215], ["Ga", 0.425, 0.9384, 0.7225], ["Ga", 0.1684, 0.5081, 0.652], ["La", 0.9043, 0.6514, 0.8761], ["Ga", 0.37, 0.7644, 0.779], ["Ga", 0.2686, 0.4574, 0.7612], ["O", 0.0172, 0.8906, 0.8637], ["Ga", 0.6757, 0.6763, 0.6542], ["O", 0.4841, 0.9675, 0.6358], ["O", 0.6981, 0.4533, 0.9168], ["O", 0.9945, 0.6936, 0.8259], ["La", 0.9735, 0.1554, 0.8076], ["La", 0.674, 0.268, 0.8804], ["O", 0.2801, 0.755, 0.8505], ["Ga", 0.5512, 0.9526, 0.8931], ["O", 0.6425, 0.2348, 0.7967], ["O", 0.5176, 0.4673, 0.9584], ["O", 0.8334, 0.132, 0.7685], ["O", 0.6647, 0.3028, 0.9623], ["Ga", 0.0095, 0.8742, 0.8252], ["O", 0.4309, 0.4015, 0.8823], ["O", 0.5346, 0.0361, 0.8602], ["O", 0.1788, 0.0869, 0.6818], ["Ga", 0.9958, 0.8202, 0.941], ["O", 0.5736, 0.4042, 0.6939], ["O", 0.1856, 0.8782, 0.9577], ["La", 0.2313, 0.1611, 0.7282]]}, "structure_after_r2scan": {"lattice_angstrom": [[9.567, 5.524, 0.0], [-9.567, 5.524, 0.0], [0.0, 0.0, 46.85]], "sites_fractional": [["Ga", 0.0065, 0.5033, 0.6], ["Ga", 0.1711, 0.8361, 0.5995], ["Ga", 0.0026, 0.9971, 0.5984], ["Ga", 0.1723, 0.3392, 0.5979], ["Ga", 0.342, 0.6728, 0.5987], ["Ga", 0.3462, 0.1754, 0.5993], ["Ga", 0.5061, 0.5024, 0.5978], ["Ga", 0.6727, 0.8361, 0.5967], ["Ga", 0.5034, 0.0022, 0.5969], ["Ga", 0.6769, 0.3378, 0.5972], ["Ga", 0.8367, 0.6675, 0.5979], ["Ga", 0.8382, 0.1688, 0.5988], ["N", 0.1744, 0.6713, 0.5857], ["N", 0.336, 0.004, 0.5852], ["N", 0.1728, 0.169, 0.5866], ["N", 0.3409, 0.5052, 0.585], ["N", 0.5058, 0.8358, 0.5841], ["N", 0.5097, 0.3391, 0.5841], ["N", 0.6717, 0.669, 0.5843], ["N", 0.8391, 0.0028, 0.5848], ["N", 0.6715, 0.1686, 0.5847], ["N", 0.8426, 0.5054, 0.5848], ["N", 0.0039, 0.8329, 0.5846], ["N", 0.004, 0.3359, 0.5847], ["Ga", 0.1674, 0.6672, 0.544], ["Ga", 0.333, 0.0003, 0.5437], ["Ga", 0.1677, 0.167, 0.5441], ["Ga", 0.3344, 0.501, 0.5434], ["Ga", 0.5002, 0.8331, 0.5429], ["Ga", 0.5011, 0.3339, 0.543], ["Ga", 0.6674, 0.6667, 0.543], ["Ga", 0.8343, 0.0009, 0.5433], ["Ga", 0.6675, 0.1669, 0.5432], ["Ga", 0.8353, 0.5011, 0.5434], ["Ga", 0.0006, 0.8331, 0.5434], ["Ga", 0.0002, 0.3339, 0.5436], ["N", 0.0, 0.5, 0.5298], ["N", 0.1667, 0.8333, 0.5298], ["N", 0.0, 0.0, 0.5298], ["N", 0.1667, 0.3333, 0.5298], ["N", 0.3333, 0.6667, 0.5298], ["N", 0.3333, 0.1667, 0.5298], ["N", 0.5, 0.5, 0.5298], ["N", 0.6667, 0.8333, 0.5298], ["N", 0.5, 0.0, 0.5298], ["N", 0.6667, 0.3333, 0.5298], ["N", 0.8333, 0.6667, 0.5298], ["N", 0.8333, 0.1667, 0.5298], ["Ga", 0.0, 0.5, 0.488], ["Ga", 0.1667, 0.8333, 0.488], ["Ga", 0.0, 0.0, 0.488], ["Ga", 0.1667, 0.3333, 0.488], ["Ga", 0.3333, 0.6667, 0.488], ["Ga", 0.3333, 0.1667, 0.488], ["Ga", 0.5, 0.5, 0.488], ["Ga", 0.6667, 0.8333, 0.488], ["Ga", 0.5, 0.0, 0.488], ["Ga", 0.6667, 0.3333, 0.488], ["Ga", 0.8333, 0.6667, 0.488], ["Ga", 0.8333, 0.1667, 0.488], ["N", 0.1667, 0.6667, 0.4743], ["N", 0.3333, 1.0, 0.4743], ["N", 0.1667, 0.1667, 0.4743], ["N", 0.3333, 0.5, 0.4743], ["N", 0.5, 0.8333, 0.4743], ["N", 0.5, 0.3333, 0.4743], ["N", 0.6667, 0.6667, 0.4743], ["N", 0.8333, 1.0, 0.4743], ["N", 0.6667, 0.1667, 0.4743], ["N", 0.8333, 0.5, 0.4743], ["N", 0.0, 0.8333, 0.4743], ["N", 1.0, 0.3333, 0.4743], ["Ga", 0.1667, 0.6667, 0.4326], ["Ga", 0.3333, 1.0, 0.4326], ["Ga", 0.1667, 0.1667, 0.4326], ["Ga", 0.3333, 0.5, 0.4326], ["Ga", 0.5, 0.8333, 0.4326], ["Ga", 0.5, 0.3333, 0.4326], ["Ga", 0.6667, 0.6667, 0.4326], ["Ga", 0.8333, 1.0, 0.4326], ["Ga", 0.6667, 0.1667, 0.4326], ["Ga", 0.8333, 0.5, 0.4326], ["Ga", 0.0, 0.8333, 0.4326], ["Ga", 1.0, 0.3333, 0.4326], ["N", 0.0, 0.5, 0.4189], ["N", 0.1667, 0.8333, 0.4189], ["N", 0.0, 0.0, 0.4189], ["N", 0.1667, 0.3333, 0.4189], ["N", 0.3333, 0.6667, 0.4189], ["N", 0.3333, 0.1667, 0.4189], ["N", 0.5, 0.5, 0.4189], ["N", 0.6667, 0.8333, 0.4189], ["N", 0.5, 0.0, 0.4189], ["N", 0.6667, 0.3333, 0.4189], ["N", 0.8333, 0.6667, 0.4189], ["N", 0.8333, 0.1667, 0.4189], ["Ga", 0.0, 0.5, 0.3771], ["Ga", 0.1667, 0.8333, 0.3771], ["Ga", 0.0, 0.0, 0.3771], ["Ga", 0.1667, 0.3333, 0.3771], ["Ga", 0.3333, 0.6667, 0.3771], ["Ga", 0.3333, 0.1667, 0.3771], ["Ga", 0.5, 0.5, 0.3771], ["Ga", 0.6667, 0.8333, 0.3771], ["Ga", 0.5, 0.0, 0.3771], ["Ga", 0.6667, 0.3333, 0.3771], ["Ga", 0.8333, 0.6667, 0.3771], ["Ga", 0.8333, 0.1667, 0.3771], ["N", 0.1667, 0.6667, 0.3635], ["N", 0.3333, 1.0, 0.3635], ["N", 0.1667, 0.1667, 0.3635], ["N", 0.3333, 0.5, 0.3635], ["N", 0.5, 0.8333, 0.3635], ["N", 0.5, 0.3333, 0.3635], ["N", 0.6667, 0.6667, 0.3635], ["N", 0.8333, 1.0, 0.3635], ["N", 0.6667, 0.1667, 0.3635], ["N", 0.8333, 0.5, 0.3635], ["N", 0.0, 0.8333, 0.3635], ["N", 1.0, 0.3333, 0.3635], ["H", 0.3333, 1.0, 0.3417], ["H", 0.1667, 0.1667, 0.3417], ["H", 0.3333, 0.5, 0.3417], ["H", 0.5, 0.8333, 0.3417], ["H", 0.6667, 0.6667, 0.3417], ["H", 0.6667, 0.1667, 0.3417], ["H", 0.8333, 0.5, 0.3417], ["H", 0.0, 0.8333, 0.3417], ["H", 1.0, 0.3333, 0.3417], ["Ga", 0.9889, 0.496, 0.0016], ["Ga", 0.1642, 0.8348, 0.9984], ["Ga", 0.9934, 0.9949, 0.9998], ["Ga", 0.1624, 0.3311, 0.9999], ["Ga", 0.3218, 0.6631, 0.0027], ["Ga", 0.3272, 0.1641, 0.0015], ["Ga", 0.4961, 0.4942, 0.998], ["Ga", 0.6516, 0.8277, 0.9969], ["Ga", 0.4968, 0.9999, 0.0033], ["Ga", 0.663, 0.3275, 0.0025], ["Ga", 0.8271, 0.6653, 0.0024], ["Ga", 0.8338, 0.1643, 0.0007], ["N", 0.1546, 0.6658, 0.0145], ["N", 0.3281, 0.9983, 0.0143], ["N", 0.16, 0.1636, 0.0138], ["N", 0.3312, 0.4975, 0.0129], ["N", 0.4923, 0.8304, 0.0144], ["N", 0.4956, 0.3297, 0.014], ["N", 0.6578, 0.6649, 0.0126], ["N", 0.8245, 0.9904, 0.0126], ["N", 0.6663, 0.164, 0.0154], ["N", 0.8242, 0.4972, 0.0152], ["N", 0.9977, 0.8318, 0.0138], ["N", 0.9988, 0.3332, 0.0143], ["Ga", 0.1646, 0.6673, 0.0557], ["Ga", 0.332, 0.9993, 0.0557], ["Ga", 0.1654, 0.1663, 0.0554], ["Ga", 0.3335, 0.4991, 0.055], ["Ga", 0.5002, 0.833, 0.0557], ["Ga", 0.4995, 0.3335, 0.0555], ["Ga", 0.6646, 0.6668, 0.0547], ["Ga", 0.8317, 0.9978, 0.0546], ["Ga", 0.6673, 0.1666, 0.0563], ["Ga", 0.8325, 0.4999, 0.0562], ["Ga", 0.0007, 0.8337, 0.0553], ["Ga", 0.0002, 0.3333, 0.0556], ["N", 0.0, 0.5, 0.0691], ["N", 0.1667, 0.8333, 0.0691], ["N", 0.0, 0.0, 0.0691], ["N", 0.1667, 0.3333, 0.0691], ["N", 0.3333, 0.6667, 0.0691], ["N", 0.3333, 0.1667, 0.0691], ["N", 0.5, 0.5, 0.0691], ["N", 0.6667, 0.8333, 0.0691], ["N", 0.5, 0.0, 0.0691], ["N", 0.6667, 0.3333, 0.0691], ["N", 0.8333, 0.6667, 0.0691], ["N", 0.8333, 0.1667, 0.0691], ["Ga", 0.0, 0.5, 0.1109], ["Ga", 0.1667, 0.8333, 0.1109], ["Ga", 0.0, 0.0, 0.1109], ["Ga", 0.1667, 0.3333, 0.1109], ["Ga", 0.3333, 0.6667, 0.1109], ["Ga", 0.3333, 0.1667, 0.1109], ["Ga", 0.5, 0.5, 0.1109], ["Ga", 0.6667, 0.8333, 0.1109], ["Ga", 0.5, 0.0, 0.1109], ["Ga", 0.6667, 0.3333, 0.1109], ["Ga", 0.8333, 0.6667, 0.1109], ["Ga", 0.8333, 0.1667, 0.1109], ["N", 0.1667, 0.6667, 0.1245], ["N", 0.3333, 1.0, 0.1245], ["N", 0.1667, 0.1667, 0.1245], ["N", 0.3333, 0.5, 0.1245], ["N", 0.5, 0.8333, 0.1245], ["N", 0.5, 0.3333, 0.1245], ["N", 0.6667, 0.6667, 0.1245], ["N", 0.8333, 1.0, 0.1245], ["N", 0.6667, 0.1667, 0.1245], ["N", 0.8333, 0.5, 0.1245], ["N", 0.0, 0.8333, 0.1245], ["N", 1.0, 0.3333, 0.1245], ["Ga", 0.1667, 0.6667, 0.1663], ["Ga", 0.3333, 1.0, 0.1663], ["Ga", 0.1667, 0.1667, 0.1663], ["Ga", 0.3333, 0.5, 0.1663], ["Ga", 0.5, 0.8333, 0.1663], ["Ga", 0.5, 0.3333, 0.1663], ["Ga", 0.6667, 0.6667, 0.1663], ["Ga", 0.8333, 1.0, 0.1663], ["Ga", 0.6667, 0.1667, 0.1663], ["Ga", 0.8333, 0.5, 0.1663], ["Ga", 0.0, 0.8333, 0.1663], ["Ga", 1.0, 0.3333, 0.1663], ["N", 0.0, 0.5, 0.18], ["N", 0.1667, 0.8333, 0.18], ["N", 0.0, 0.0, 0.18], ["N", 0.1667, 0.3333, 0.18], ["N", 0.3333, 0.6667, 0.18], ["N", 0.3333, 0.1667, 0.18], ["N", 0.5, 0.5, 0.18], ["N", 0.6667, 0.8333, 0.18], ["N", 0.5, 0.0, 0.18], ["N", 0.6667, 0.3333, 0.18], ["N", 0.8333, 0.6667, 0.18], ["N", 0.8333, 0.1667, 0.18], ["Ga", 0.0, 0.5, 0.2217], ["Ga", 0.1667, 0.8333, 0.2217], ["Ga", 0.0, 0.0, 0.2217], ["Ga", 0.1667, 0.3333, 0.2217], ["Ga", 0.3333, 0.6667, 0.2217], ["Ga", 0.3333, 0.1667, 0.2217], ["Ga", 0.5, 0.5, 0.2217], ["Ga", 0.6667, 0.8333, 0.2217], ["Ga", 0.5, 0.0, 0.2217], ["Ga", 0.6667, 0.3333, 0.2217], ["Ga", 0.8333, 0.6667, 0.2217], ["Ga", 0.8333, 0.1667, 0.2217], ["N", 0.1667, 0.6667, 0.2354], ["N", 0.3333, 1.0, 0.2354], ["N", 0.1667, 0.1667, 0.2354], ["N", 0.3333, 0.5, 0.2354], ["N", 0.5, 0.8333, 0.2354], ["N", 0.5, 0.3333, 0.2354], ["N", 0.6667, 0.6667, 0.2354], ["N", 0.8333, 1.0, 0.2354], ["N", 0.6667, 0.1667, 0.2354], ["N", 0.8333, 0.5, 0.2354], ["N", 0.0, 0.8333, 0.2354], ["N", 1.0, 0.3333, 0.2354], ["H", 0.3333, 1.0, 0.2572], ["H", 0.1667, 0.1667, 0.2572], ["H", 0.3333, 0.5, 0.2572], ["H", 0.5, 0.8333, 0.2572], ["H", 0.6667, 0.6667, 0.2572], ["H", 0.6667, 0.1667, 0.2572], ["H", 0.8333, 0.5, 0.2572], ["H", 0.0, 0.8333, 0.2572], ["H", 1.0, 0.3333, 0.2572], ["Ga", 0.6757, 0.149, 0.9481], ["Ga", 0.2073, 0.9952, 0.7803], ["O", 0.8839, 0.3, 0.6916], ["O", 0.202, 0.4969, 0.69], ["O", 0.1522, 0.4014, 0.8886], ["O", 0.1487, 0.6634, 0.7903], ["O", 0.8778, 0.4321, 0.7882], ["La", 0.4375, 0.666, 0.712], ["O", 0.0513, 0.9828, 0.7972], ["O", 0.9723, 0.6559, 0.7397], ["Ga", 0.7331, 0.2494, 0.7687], ["Ga", 0.3562, 0.9157, 0.8404], ["O", 0.3881, 0.6727, 0.7657], ["O", 0.4626, 0.1716, 0.9178], ["O", 0.6765, 0.7945, 0.7454], ["O", 0.0895, 0.4766, 0.8377], ["O", 0.4459, 0.3191, 0.8301], ["O", 0.1569, 0.3179, 0.9603], ["O", 0.7057, 0.3575, 0.6364], ["Ga", 0.5541, 0.4926, 0.8522], ["O", 0.0327, 0.1989, 0.7162], ["Ga", 0.7535, 0.4779, 0.8061], ["O", 0.1512, 0.1474, 0.9073], ["O", 0.3351, 0.1879, 0.7759], ["O", 0.2753, 0.8432, 0.7107], ["O", 0.858, 0.8109, 0.9136], ["Ga", 0.9911, 0.3506, 0.8663], ["O", 0.6104, 0.168, 0.6783], ["O", 0.172, 0.2493, 0.8446], ["La", 0.0493, 0.1683, 0.6648], ["Ga", 0.3503, 0.0106, 0.941], ["O", 0.8307, 0.683, 0.638], ["O", 0.0222, 0.505, 0.6387], ["O", 0.3095, 0.0173, 0.8177], ["O", 0.578, 0.8315, 0.8838], ["O", 0.949, 0.4689, 0.9632], ["Ga", 0.6122, 0.2632, 0.7101], ["O", 0.8026, 0.8921, 0.8213], ["O", 0.8271, 0.1564, 0.9625], ["O", 0.3285, 0.9221, 0.7688], ["Ga", 0.5164, 0.3213, 0.9423], ["O", 0.0981, 0.4689, 0.7457], ["O", 0.8408, 0.1667, 0.6378], ["O", 0.1592, 0.8472, 0.6388], ["O", 0.6382, 0.6737, 0.6912], ["La", 0.8289, 0.9453, 0.8762], ["O", 0.5375, 0.5047, 0.6372], ["O", 0.5985, 0.0637, 0.7433], ["Ga", 0.0977, 0.8181, 0.7204], ["O", 0.6937, 0.5753, 0.7835], ["O", 0.3524, 0.6775, 0.6396], ["O", 0.4002, 0.2059, 0.6373], ["Ga", 0.5532, 0.3586, 0.6541], ["O", 0.8953, 0.4141, 0.8879], ["O", 0.3249, 0.1693, 0.9612], ["La", 0.7376, 0.6008, 0.7282], ["O", 0.0128, 0.9934, 0.9602], ["La", 0.3473, 0.6304, 0.8652], ["Ga", 0.9964, 0.8238, 0.6545], ["Ga", 0.0811, 0.6288, 0.8269], ["O", 0.6524, 0.8144, 0.6363], ["O", 0.9856, 0.9729, 0.6376], ["Ga", 0.3089, 0.3575, 0.819], ["O", 0.1306, 0.965, 0.7432], ["O", 0.6808, 0.6595, 0.8703], ["O", 0.3728, 0.625, 0.9156], ["Ga", 0.7789, 0.2652, 0.6589], ["La", 0.3477, 0.0201, 0.6694], ["O", 0.5518, 0.8818, 0.6904], ["La", 0.7654, 0.0204, 0.7263], ["La", 0.1242, 0.4869, 0.9324], ["O", 0.3661, 0.4541, 0.7364], ["O", 0.5919, 0.7951, 0.9583], ["La", 0.6161, 0.7318, 0.7933], ["O", 0.2794, 0.6641, 0.9652], ["O", 0.6846, 0.1148, 0.9101], ["Ga", 0.1558, 0.1622, 0.9455], ["Ga", 0.2362, 0.2881, 0.8818], ["O", 0.4312, 0.818, 0.82], ["Ga", 0.448, 0.1935, 0.805], ["Ga", 0.0456, 0.3737, 0.7113], ["Ga", 0.5206, 0.8499, 0.6527], ["O", 0.3795, 0.8802, 0.9184], ["O", 0.4423, 0.5489, 0.8281], ["Ga", 0.8414, 0.5231, 0.9427], ["O", 0.1846, 0.3629, 0.6368], ["O", 0.8357, 0.6688, 0.9632], ["Ga", 0.4262, 0.7708, 0.942], ["O", 0.7231, 0.3611, 0.7397], ["O", 0.4992, 0.016, 0.9638], ["La", 0.6051, 0.6401, 0.9199], ["O", 0.9687, 0.7913, 0.6924], ["O", 0.8838, 0.1702, 0.8538], ["O", 0.1963, 0.3485, 0.7897], ["O", 0.4235, 0.1388, 0.7179], ["Ga", 0.011, 0.554, 0.7639], ["O", 0.7071, 0.4565, 0.8453], ["O", 0.9971, 0.6653, 0.9226], ["Ga", 0.4128, 0.9832, 0.7343], ["Ga", 0.183, 0.5203, 0.652], ["La", 0.8979, 0.6567, 0.878], ["Ga", 0.3371, 0.7807, 0.7863], ["Ga", 0.2588, 0.4807, 0.7625], ["O", 0.9872, 0.8822, 0.8604], ["Ga", 0.6706, 0.672, 0.6539], ["O", 0.4882, 0.976, 0.6353], ["O", 0.6878, 0.4594, 0.9174], ["O", 0.9352, 0.6671, 0.8219], ["La", 0.9697, 0.1543, 0.8085], ["La", 0.6509, 0.2754, 0.8801], ["O", 0.2058, 0.7513, 0.8546], ["Ga", 0.5328, 0.9616, 0.8941], ["O", 0.6316, 0.26, 0.7995], ["O", 0.5056, 0.4677, 0.9589], ["O", 0.8362, 0.1589, 0.77], ["O", 0.6603, 0.3081, 0.9624], ["Ga", 0.9498, 0.8482, 0.8228], ["O", 0.426, 0.4256, 0.8836], ["O", 0.4939, 0.0401, 0.8636], ["O", 0.2023, 0.1107, 0.683], ["Ga", 0.9856, 0.8202, 0.9414], ["O", 0.5958, 0.4063, 0.6917], ["O", 0.1762, 0.8784, 0.9585], ["La", 0.255, 0.2067, 0.7286]]}, "definitions": "The barrier for holes is the channel's valence edge less the insulator's, and that for electrons is the insulator's conduction edge less the channel's. By our own rule, the glass's valence edge passes over one filled level for every 20 anions, which in oxides usually puts it 0.2 to 0.7 eV under the highest, and with nitrogen can put it further. Its conduction edge passes over up to as many empty levels that are spread over fewer than ten atoms.", "run_times": ["r²SCAN and HSE06 on the channel's crystal (4 atoms): 11 s on 16 vCPUs (Intel Xeon).", "melt, quench and vibrations of the glass with PET-MAD, 6 runs (110 atoms): 2,266 to 2,457 s each on 4 vCPUs (AMD EPYC).", "r²SCAN relaxation of the glass in the DFT code, 6 runs (110 atoms): 172 to 294 s each on 16 vCPUs (AMD EPYC, Intel Xeon).", "levels of the glass in the DFT code, once with HSE06 and twice with dielectric-dependent PBE0, 6 runs (110 atoms): 344 to 837 s each on 16 vCPUs (AMD EPYC, Intel Xeon).", "melt and quench of the insulator on the channel with PET-MAD, 10 runs (292 atoms): 1,285 to 3,091 s each on 16 vCPUs (AMD EPYC).", "r²SCAN relaxation of the stack in the DFT code, 10 runs (382 atoms): 382 to 869 s each on 16 vCPUs (Intel Xeon)."]}